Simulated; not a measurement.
{"formula": "MoPO4", "space_group": "Cmcm", "property": "electronic permittivity and Born charges", "method": {"name": "HSE06 perturbation theory, with the ions held, on the structure from r²SCAN+U (U = 2.7 eV on Mo), in its magnetic order and averaged over that order's domains", "program": "dft", "known_error": "In our tests of HSE06 on 15 magnetic insulators, beside four in which it gave no value or didn't finish, the electronic permittivity was typically 6% from the measured one, and no crystal's mean error was much over 10%, except in two compounds of Eu, whose values were 20 and 51% too high, but no tested crystal had a moment on a 4d or 5d metal."}, "notes": ["The indices and the reflectance, at normal incidence, hold well below the gap and above the vibrations, and the polarisability is by Clausius and Mossotti's relation. A single permittivity is a mean over directions, and the single index and the reflectance follow from the mean electronic permittivity. The principal indices are listed lowest first, and the birefringence is their spread.", "Tensors have x along a and y in the plane of a and b, and a Born tensor is that of the atom at its site's listed position, with a row for each direction of the field. An element's sites are numbered in the structure's order.", "The structure's stability wasn't tested in HSE06.", "The remaining notes are on the crystal's structure and ground state.", "The gap in r²SCAN+U may be too narrow, but a U on Mo or W can also open a gap in a crystal that is really a metal.", "r²SCAN+U can choose the wrong magnetic order, or give one to a crystal that really has none."], "caution": "The crystal's structure or ground state is in some doubt; see the notes after the results.", "values": {"electronic_permittivity": 3.51, "refractive_index": 1.87, "principal_refractive_indices": [1.823, 1.871, 1.924], "birefringence": 0.1, "reflectance_below_the_gap": 0.092, "electronic_polarisability_Å3_per_formula_unit": 7.72, "electronic_permittivity_tensor": [[3.32, 0, 0], [0, 3.5, 0], [0, 0, 3.7]], "born_charges_e": [{"site": "Mo", "mean": 3.51, "tensor": [[2.84, 0, 0], [0, 3.78, -0.36], [0, 0.46, 3.9]]}, {"site": "P", "mean": 4.15, "tensor": [[4.72, 0, 0], [0, 4.23, 0], [0, 0, 3.5]]}, {"site": "O1", "mean": -1.82, "tensor": [[-1.1, 0, 0], [0, -2.58, -0.88], [0, -0.93, -1.77]]}, {"site": "O2", "mean": -2.01, "tensor": [[-2.68, -0.93, 0], [-1.01, -1.42, 0], [0, 0, -1.93]]}]}, "structure": {"cell": {"a": 5.301, "b": 8.093, "c": 6.625}, "sites": [["Mo", "4a", 0, 0, 0], ["P", "4c", 0, 0.352, 0.25], ["O", "8f", 0, 0.2538, 0.0567], ["O", "8g", 0.2401, 0.4667, 0.25]], "relaxed_in": "r²SCAN+U (U = 2.7 eV on Mo)", "starting_structure": "a calculated one from the Alexandria database"}, "ground_state": {"method": "r²SCAN+U", "program": "dft", "energy_above_hull_meV_per_atom": 0, "magnetic_order": "antiferromagnetic"}, "notes_on_the_results": {"notes": ["The remaining notes are on the crystal's structure and ground state.", "Learned potentials relaxed some other structures of this formula and put them higher, and DFT didn't calculate them, so one may still be lower.", "The lowest calculated mixture of competing phases rests on the fitted energy of Mo, with which that metal's compounds are usually off by 0.1 eV for each of its atoms, and seldom by over 0.3. Alloys and other metal-rich compounds of Mo are left out in r²SCAN+U, and one of them might lower the mixture.", "A U works against bonds between atoms of Mo or W, and favours moments in their place. In this crystal, atoms of Mo or W have moments, and their polyhedra share edges or faces. Not all such neighbours really bond. But if these do, their moments, their couplings and the gap may be false, and a form with shorter bonds may be more stable. An oxide may also seem much more stable than it is: of 36 with such moments, the U lowered the energy above the hull in 28, and by over 100 meV per atom in 11."]}, "run_times": {"this_property": ["HSE06 single point (24 atoms, 12 k-points, spin-polarised): 24 s on 16 vCPUs (Intel Xeon).", "HSE06 DFPT permittivity and Born charges with their ground state (24 atoms, 12 k-points, further k-points of its own for the field's response, spin-polarised): 2.5 min on 16 vCPUs (AMD EPYC).", "Together these used 46 vCPU-minutes."]}}